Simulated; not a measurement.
{"formula": "Sc2Mg3Au2Zn", "space_group": "P-4m2", "property": "orbital make-up of the electronic states", "method": {"name": "r²SCAN, with Löwdin's projections of the states", "program": "our DFT code", "known_error": "In our tests on 61 crystals, our DFT code and VASP agreed within 0.05 eV on a centre and 1 point on a share nine times in ten, but another choice of orbitals often changes a share by 10 to 60% of itself, and typically moves a centre by 0.1 eV, or by 0.3 for an early metal's d and 0.7 for a metal's p."}, "notes": ["Our DFT code projects the states on free atoms' orbitals, made orthogonal by Löwdin's method, and our own script averages over energy, so counts and shares are approximate.", "A shell's centre is the mean energy of the middle 80% of its filled states, over all its element's atoms, and its marks are the means around their 10% and 90% points. Its count includes its share of the bonds, so a formally empty shell has one too.", "In our tests against measurement (in arXiv:1505.05245 and arXiv:2007.11150), r²SCAN put the d states of Zn and Cd 1.6 to 3.2 eV too high.", "Energies are from the Fermi level, and states are counted down to −12 eV, or −17 for Sc 3d and Zn 3d. A shell may have gaps between its marks, so its centre is a mean and needn't be a level. Weight in a distant band can pull a mark far out, and the centre too.", "Densities of states are of both spins, and are converged to about 5%, except beside narrow peaks and in dips. Those at the Fermi level are averaged over about 0.1 eV, so beside a steep edge they take in its tail.", "The rest of the states lies in shells that aren't named, such as most elements' outer s, or in no orbital, as between the atoms. Most metals' empty p shells aren't projected on, so their neighbours' counts and shares take in part of that weight.", "The d shell of Sc is wide enough to take in part of the neighbours' states, so its weight in the filled states and at the Fermi level can be too high.", "These states are calculated without spin–orbit coupling, which would split Au 5d."], "structure": {"cell": {"a": 4.69, "c": 6.752}, "sites": [["Sc", "2g", 0, 0.5, 0.2637], ["Mg", "1a", 0, 0, 0], ["Mg", "2g", 0, 0.5, 0.7426], ["Au", "1b", 0.5, 0.5, 0], ["Au", "1d", 0, 0, 0.5], ["Zn", "1c", 0.5, 0.5, 0.5]], "relaxed_in": "r²SCAN", "starting_structure": "a calculated one from the Open Quantum Materials Database"}, "values": {"filled_shells": {"Sc 3d": {"electrons_per_atom": 2.3, "centre_eV": -1.69, "lower_mark_eV": -5.2, "upper_mark_eV": -0.2}, "Au 5d": {"electrons_per_atom": 9.7, "centre_eV": -5.03, "lower_mark_eV": -5.5, "upper_mark_eV": -4.4}, "Zn 3d": {"electrons_per_atom": 10.0, "centre_eV": -7.49, "lower_mark_eV": -7.5, "upper_mark_eV": -7.4}}, "states_at_the_fermi_level_per_eV_per_atom": 0.47, "mean_states_per_eV_per_atom_in_ranges_from_the_fermi_level": {"−1.5 to 0 eV": 0.51, "−0.3 to 0 eV": 0.57, "0 to 0.3 eV": 0.33, "0 to 1.5 eV": 0.35}, "shares_at_the_fermi_level_percent": {"Sc 3d": 60, "Au 5d": 3, "the rest": 36}, "states_at_the_fermi_level_per_eV_per_atom_of_its_element": {"Sc 3d": 1.14, "Au 5d": 0.064, "Zn 3d": 0.013}}, "ground_state": {"method": "r²SCAN", "program": "our DFT code", "energy_above_hull_meV_per_atom": 49, "magnetic_order": "none"}, "notes_on_the_results": {"notes": ["Within 1.5 eV of the Fermi level the density of states, per eV and atom and averaged over about 0.1 eV, is highest (0.61) at −0.45 eV. It stays above half of that from −1.63 to +0.18 eV, which reaches beyond those 1.5 eV. Within 1.5 eV of the Fermi level it is lowest (0.21) at +0.35 eV."]}, "run_times": {"this_property": ["Our DFT code, r²SCAN single point with density of states (8 atoms, 384 k-points, 1,960-point k-mesh for the density of states): 24 s on 16 vCPUs (AMD EPYC)."]}}